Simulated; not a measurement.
{"formula": "ZrSe3", "space_group": "P2_1/m", "property": "phonon-limited carrier mobility", "of": {"carriers": "electrons"}, "method": {"name": "Iterated Boltzmann equation with all phonons and electron–phonon matrix elements in PBEsol at the structure given, dipoles and quadrupoles included, on bands that our own script fitted to HSE06's, without spin–orbit coupling", "program": "ABINIT 10.8.3, and our DFT code for HSE06's bands", "known_error": "It leaves out defects, dopants and two-phonon scattering, and in our tests on ten mobilities it gave 0.7 to 3.2 times the measured value, and typically 1.7 times. None of those ten was across layers, where GaSe's electrons got 5 to 6.5 times their measured mobility."}, "notes": ["The conductivity mass is the harmonic mean over three axes.", "Values without an axis are means over directions."], "caution": "Some of these results are doubtful; see the notes after them.", "values": {"drift_mobility_300K_cm2_per_V_s": 52, "principal_drift_mobility_300K_cm2_per_V_s": [9.6, 12, 140], "weighted_mobility_300K_cm2_per_V_s": 56, "diffusion_coefficient_300K_cm2_per_s": 1.3, "momentum_relaxation_time_300K_fs": 12, "acoustic_branches_share_of_resistance_to_nearest_5_percent": null, "conductivity_mass_300K_in_electron_masses": 0.4, "principal_conductivity_mass_300K_in_electron_masses": [0.15, 2.6, 3.6], "density_of_states_mass_of_all_valleys_300K_in_electron_masses": 1.0, "effective_density_of_states_300K_1e19_per_cm3": 2.7, "modelled_seebeck_coefficient_at_1e18_per_cm3_300K_microvolt_per_K": -460, "modelled_highest_power_factor_300K_microwatt_per_cm_K2": 7.5, "electronic_permittivity": 9.4, "static_permittivity": 13.1, "highest_phonon_energy_meV": 39}, "structure": {"cell": {"a": 5.438, "b": 3.762, "c": 9.494, "beta": 97.56}, "sites": [["Zr", "2e", 0.2144, 0.25, 0.3435], ["Se", "2e", 0.0445, 0.25, 0.8267], ["Se", "2e", 0.6141, 0.25, 0.8326], ["Se", "2e", 0.737, 0.25, 0.4456]], "relaxed_in": "r²SCAN+rVV10", "starting_structure": "a measured one from the Crystallography Open Database"}, "ground_state": {"method": "r²SCAN+rVV10", "program": "our DFT code", "energy_above_hull_meV_per_atom": 0, "magnetic_order": "none"}, "notes_on_the_results": {"notes": ["Along at least one direction, the mobility isn't converged.", "Of the electrons, 84% lie in two valleys near k = (0.5, 0.14, 0) in the cell's reciprocal vectors and 16% in one valley at the zone-boundary point k = (0.5, 0, −0.5) in the cell's reciprocal vectors (34 meV further from the gap). HSE06 can misplace one valley against another by 0.1 eV, which could change the mobility severalfold. The valleys' places and number are PBEsol's.", "The acoustic phonons (the three lowest branches) cause about 15% of the resistance, as found by a run with them alone.", "The permittivities are PBEsol's, with its gap widened by 0.79 eV, as much as HSE06 widens it between PBEsol's edges. 1/ε∞ − 1/ε₀, together with the polar phonons' energy, sets how strongly those of long wavelength scatter. At shorter wavelengths the scattering keeps more of PBEsol's own screening.", "The Seebeck coefficient and the power factor are from a model with these carriers alone, in which the conductivity is a power of the energy, fitted to the Boltzmann equation's solution. The power factor is the highest within the doping that the model covers, at about 4 × 10¹⁹ per cm³. The model leaves out scattering by dopants, screening by their carriers, and phonon drag. In our tests on 19 samples of seven crystals, within the doping that it covers, it gave 0.3 to 1.4 times the measured Seebeck coefficients, and typically 0.8 times. It gave 1.2 to 6 times four measured power factors. With a third as many wavevectors the power factor is 20% higher.", "With PBEsol's own bands (conductivity mass 0.43 mₑ) and electronic permittivity (11.4), the mobility would be about 0.53 times as high. With a third as many wavevectors for the carriers, the mobility is 7% higher. That is for the mean. The coarser mesh gives principal values of 8.2, 15 and 140, so the mobility isn't converged in at least one direction. That coarser mesh, or one like it, gave the acoustic phonons' share and the values on PBEsol's own bands, which may be far off, so the share isn't among the values.", "The phonon that bends the layers is hard to interpolate, and its speed wasn't corrected, so the scattering by it may be wrong.", "The remaining notes are on the crystal's structure and ground state.", "At its size, the gap in r²SCAN+rVV10 is typically 20 to 40% too narrow, by our tests, and can be under half the real one."]}, "run_times": {"this_property": ["ABINIT, PBEsol search for band valleys with its ground state (8 atoms): 5.5 min on 32 vCPUs (AMD EPYC).", "ABINIT, PBEsol DFPT electron–phonon coupling with its ground state and iterative Boltzmann mobilities (8 atoms, 24-point q-mesh, k-meshes up to 44×24×10 near the band edge): 50 min on 60 vCPUs (AMD EPYC)."]}}